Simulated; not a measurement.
{"formula": "Sr2PtSnO6", "space_group": "P2_1/c", "property": "electric field gradients and quadrupole couplings", "method": {"name": "r²SCAN", "program": "dft", "known_error": "In our tests on 74 crystals, 83 quadrupole couplings of various elements lay typically 10% from the measured ones, and within 25% four times in five, though small ones can be far off."}, "notes": ["The gradients are for atoms at rest. Vzz is the tensor's principal value of largest size. A coupling is the size of eQVzz/h, for the isotope's tabulated quadrupole moment Q (Stone, IAEA, INDC(NDS)-0833, 2021). A site's number counts its element's sites in the structure's order.", "Spin–orbit coupling is left out, which can move the gradients at and beside Pt and Sn. In our tests it moved some heavy elements' by next to nothing, and Bi's in Bi₂Se₃ by over half.", "The remaining notes are on the crystal's structure and ground state.", "In our tests on compounds of Rh, Ir, Pd, Pt or Au with oxygen or a halogen, the gap in r²SCAN was typically 30 to 50% narrower than HSE06's, which may itself be too wide."], "caution": "Some of these results are doubtful; see the notes after them.", "values": {"sites": {"Sr": {"Vzz_1e21_V_per_m2": -5.06, "asymmetry": 0.59, "isotope": "87Sr", "quadrupole_coupling_size_MHz": 37.3, "highest_NQR_line_MHz": 6.03}, "Pt": {"Vzz_1e21_V_per_m2": null}, "Sn": {"Vzz_1e21_V_per_m2": -0.64, "asymmetry": 0.92}, "O1": {"Vzz_1e21_V_per_m2": 14.8, "asymmetry": 0.1, "Vzz_axis": "towards a neighbouring Pt", "isotope": "17O", "quadrupole_coupling_size_MHz": 9.16, "highest_NQR_line_MHz": 2.74}, "O2": {"Vzz_1e21_V_per_m2": 14.9, "asymmetry": 0.11, "Vzz_axis": "towards a neighbouring Pt", "isotope": "17O", "quadrupole_coupling_size_MHz": 9.19, "highest_NQR_line_MHz": 2.75}, "O3": {"Vzz_1e21_V_per_m2": 14.9, "asymmetry": 0.14, "Vzz_axis": "towards a neighbouring Pt", "isotope": "17O", "quadrupole_coupling_size_MHz": 9.19, "highest_NQR_line_MHz": 2.75}}}, "structure": {"cell": {"a": 5.677, "b": 5.655, "c": 9.794, "beta": 125.27}, "sites": [["Sr", "4e", 0.2429, 0.0323, 0.7491], ["Pt", "2a", 0, 0, 0], ["Sn", "2d", 0.5, 0, 0.5], ["O", "4e", 0.1748, 0.2162, 0.462], ["O", "4e", 0.2453, 0.7132, 0.4616], ["O", "4e", 0.3209, 0.0115, 0.2483]], "relaxed_in": "r²SCAN", "starting_structure": "a calculated one from the Alexandria database"}, "ground_state": {"method": "r²SCAN", "program": "dft", "energy_above_hull_meV_per_atom": 31, "magnetic_order": "none"}, "notes_on_the_results": {"notes": ["In 10²¹ V/m², Vzz comes out as −1.1 (asymmetry 0.43) at Pt. That isn't given as a value, since it's what is left of large parts that cancel, on which our codes have disagreed.", "By Löwdin's projections, O1's p orbital along the axis of Vzz holds 1.44 electrons, and the two across it 1.79 each on average; O2's p orbital along the axis of Vzz holds 1.44 electrons, and the two across it 1.79 each on average; O3's p orbital along the axis of Vzz holds 1.44 electrons, and the two across it 1.79 each on average. These counts move charge from anions to cations, so they compare only between sites with like neighbours, and to about 0.03 electron. In our tests such counts followed large changes of a gradient, but not always those of about 10%.", "Where the asymmetry is near 1, Vzz's sign and axis say little."]}, "run_times": {"this_property": ["r²SCAN single point with electric field gradients (20 atoms, 150 k-points): 8 s on 16 vCPUs (AMD EPYC).", "r²SCAN single point (20 atoms, 150 k-points): 16 s on 16 vCPUs (AMD EPYC).", "Together these used 6.4 vCPU-minutes."]}}